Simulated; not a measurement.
{"formula": "C16H38Br2N2O2", "space_group": "P-1", "property": "refractive index and optical absorption", "method": {"name": "r²SCAN+rVV10 by independent particles, moved to HSE06's gap, without excitons, local fields, phonons or spin–orbit coupling", "program": "dft", "known_error": "In our tests on three crystals of molecules or rare-gas atoms the refractive index was 6 to 9% too high, partly because their relaxed cells are denser than the measured ones."}, "notes": ["The onsets rest on HSE06's gap, which is too narrow in such crystals, and leave out excitons, which lower a real edge and so take back much of that error, or reverse it. In our two tests, that gap lay 0.3 and 0.4 eV above the measured edge of absorption.", "The remaining notes are on the crystal's structure and ground state.", "In a crystal of molecules, the gap in r²SCAN+rVV10 was typically 35 to 45% narrower than by G₀W₀ in our tests."], "caution": "Some of these results are doubtful; see the notes after them.", "values": {"refractive_index_at_long_wavelengths": 1.62, "electronic_permittivity": 2.62, "refractive_index_at_589_nm": 1.64, "refractive_index_at_589_nm_by_polarisation": {"at 38° from c": 1.63, "at 36° from a": 1.64, "at 47° from b": 1.65}, "birefringence_at_long_wavelengths": 0.017, "birefringence_at_589_nm": 0.018, "abbe_number": 56, "onset_of_direct_absorption_at_1_per_μm_eV": 6.61, "onset_above_band_gap_eV": 0.16, "onset_of_direct_absorption_at_10_per_μm_eV": 6.8, "direct_absorption_at_589_nm_per_μm": 0, "efficiency_of_an_ideal_solar_cell_0.5_μm_thick_by_direct_absorption_percent": 0.0}, "structure": {"cell": {"a": 8.214, "b": 7.932, "c": 8.557, "alpha": 82.84, "beta": 77.31, "gamma": 65.45}, "sites": [["C", "2i", 0.0532, 0.1408, 0.3493], ["C", "2i", 0.0614, 0.2884, 0.2196], ["C", "2i", 0.2527, -0.0021, 0.3394], ["C", "2i", 0.255, 0.3784, 0.3434], ["C", "2i", 0.3061, 0.3712, 0.0481], ["C", "2i", 0.3642, 0.0773, 0.21], ["C", "2i", 0.4176, 0.4801, 0.4982], ["C", "2i", 0.4322, 0.3967, 0.3412], ["H", "2i", 0.0011, 0.1987, 0.4683], ["H", "2i", 0.0357, 0.9212, 0.6722], ["H", "2i", 0.0376, 0.5703, 0.7553], ["H", "2i", 0.0547, 0.2511, 0.1032], ["H", "2i", 0.127, 0.8289, 0.0801], ["H", "2i", 0.1438, 0.5158, 0.3422], ["H", "2i", 0.2068, 0.9217, 0.932], ["H", "2i", 0.2223, 0.301, 0.4516], ["H", "2i", 0.2258, 0.5201, 0.0513], ["H", "2i", 0.2708, 0.8628, 0.3042], ["H", "2i", 0.2944, -0.0192, 0.4551], ["H", "2i", 0.28, 0.3124, 0.9524], ["H", "2i", 0.295, 0.6093, 0.5157], ["H", "2i", 0.3746, 0.0286, 0.0931], ["H", "2i", 0.3991, 0.3855, 0.5988], ["H", "2i", 0.4506, 0.3409, 0.0319], ["H", "2i", 0.4587, 0.4866, 0.24], ["H", "2i", 0.4993, 0.0512, 0.2297], ["H", "2i", 0.4514, 0.7379, 0.6723], ["O", "2i", 0.2414, 0.8175, 0.0093], ["N", "2i", 0.2507, 0.2832, 0.2029], ["Br", "2i", 0.1413, 0.1795, 0.7594]], "relaxed_in": "r²SCAN+rVV10", "starting_structure": "a measured one from the Crystallography Open Database"}, "ground_state": {"method": "r²SCAN+rVV10", "program": "dft", "energy_above_hull_meV_per_atom": 90, "magnetic_order": "none"}, "notes_on_the_results": {"notes": ["Every transition is moved up by 0.88 eV, which makes the least direct gap 6.59 eV, as in HSE06. The band gap in HSE06 is 6.45 eV, and without phonons nothing is absorbed between the two.", "The transition across r²SCAN+rVV10's least direct gap, at Γ, is weak: its Kane energy 2|p|²/m is 0.55 eV, as a mean over polarisations. The first transition at that point whose mean Kane energy is 1 eV or more lies 0.16 eV higher.", "Some polarisation reaches 1 per μm at 6.59 eV, and at 6.71 eV all of them do, a spread of 0.12 eV. The first polarisation lies at 28° from c and the last at 44° from b, 83° apart.", "Up to 14 eV, the mean ε₂, smoothed by 0.1 eV, has a peak of 1.3 at 7.2 eV.", "Spin–orbit coupling, which is left out, narrows the band gap by 0.08 eV, and may move the onsets by as much.", "The remaining notes are on the crystal's structure and ground state.", "Its volume ends 7% smaller than in the measured structure from which it began. The calculation leaves out thermal and zero-point expansion."]}, "run_times": {"this_property": ["HSE06 single point with band energies (60 atoms, 12 k-points, bands at 6 k-points): 14 s on 16 vCPUs (AMD EPYC).", "r²SCAN+rVV10 single point with independent-particle optics (60 atoms, 48 k-points, 207 bands, k·p interpolation between the k-points): 71 s on 16 vCPUs (Intel Xeon).", "r²SCAN+rVV10 single point with independent-particle optics (60 atoms, 48 k-points, 1 k-point for the optics, 97 empty bands): 29 s on 16 vCPUs (AMD EPYC).", "Together these used 30 vCPU-minutes."]}}